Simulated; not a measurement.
{"formula": "Ni3S4", "space_group": "Fd-3m", "property": "relaxed structure and ground state", "method": {"name": "BEEF-vdW", "program": "VASP 6.6.1", "in_general": "The crystal is relaxed with density functional theory in VASP, a plane-wave PAW code, using BEEF-vdW, a nonlocal van der Waals functional that was trained on molecules, solids and surfaces, with spin. DFT starts from a learned potential's guess (PET-MAD or PET-OMat) where that lies near the starting structure, and from the starting structure too where the guess goes far. A few collinear magnetic orders are tried wherever a moment survives, and the relaxation keeps the starting symmetry unless such an order lowers it. All this is at 0 K, for perfectly ordered crystals, without zero-point energy, spin–orbit coupling or a Hubbard U. VASP gives the energies, forces and stresses, and our own optimiser moves the atoms and the cell, with the stress corrected for the finite cutoff."}, "values": {"volume_Å3_per_atom": 15.46, "density_g_per_cm3": 4.67, "formation_energy_eV_per_atom": -0.334, "band_gap_eV": 0.0, "magnetic_order": "none"}, "structure": {"origin_choice": 2, "cell": {"a": 9.53}, "sites": [["Ni", "8a", 0.125, 0.125, 0.125], ["Ni", "16d", 0.5, 0.5, 0.5], ["S", "32e", 0.2587, 0.2587, 0.2587]], "relaxed_in": "BEEF-vdW", "starting_structure": "a measured one from the Crystallography Open Database", "before_relaxation": {"space_group": "Fd-3m", "origin_choice": 2, "cell": {"a": 9.457}, "sites": [["Ni", "8a", 0.125, 0.125, 0.125], ["Ni", "16d", 0.5, 0.5, 0.5], ["S", "32e", 0.26, 0.26, 0.26]]}}, "measured": ["Measured at an unlisted temperature: a = 9.457 Å (Arkiv for Mineralogi och Geologi 24, 1, 1947; COD 9009863). Cells that old were often given in kX units, and so may be 0.2% too short. The relaxed volume is 2.3% larger. In the measured cell, the relaxed fractional coordinates put every atom within 0.03 Å of its measured place."], "notes_on_the_results": {"notes": ["Relaxed Ni₃S₄: space group Fd-3m, 14 atoms in the primitive cell, 15.46 Å³ per atom, 4.67 g/cm³", "Neighbours: Ni1 has 4 S at 2.21 Å [NiS₄ tetrahedron]. Ni2 has 6 S at 2.30 Å [NiS₆ octahedron, angles 86 to 94°]. S has 4 Ni (1 at 2.21 and 3 at 2.30 Å). The shortest Ni–Ni distance is 3.37 Å.", "Formation energy: −0.334 eV per atom, from ferromagnetic fcc Ni (space group Fm-3m) and orthorhombic S₈ (space group Fddd).", "Magnetism: no moments.", "This is the lowest state found from five collinear starts. On the structure relaxed from parallel spins, rougher runs with fewer k-points give the states these energies in meV per magnetic atom: parallel, −1.0; no moments, 0. With each relaxed and with the full k-points, none of them keeps its moments. The atoms that count as magnetic here are 2/3 of the Ni.", "Band gap (BEEF-vdW): none, so it is a metal. The density of states at the Fermi level, averaged over about 0.1 eV, is 0.65 per eV per atom."]}, "run_times": {"this_calculation": ["VASP, BEEF-vdW single point, 8 runs (14 atoms): from 51 s (5×5×5 k-mesh, light settings) to 4.7 min (6×6×6 k-mesh, spin-polarised) on 16 vCPUs (AMD EPYC), summing to 20 min.", "VASP, BEEF-vdW single point, 2 runs (28 atoms, 64 k-points, spin-polarised, light settings): 4.8 to 6.1 min each on 32 vCPUs (AMD EPYC).", "The learned potential PET-OMat, finite-difference Hessian to precondition DFT's relaxation (14 atoms): 9 s on 4 vCPUs (AMD EPYC).", "VASP, BEEF-vdW relaxation (14 atoms, 5×5×5 k-mesh, 3 steps): 2.0 min on 16 vCPUs (AMD EPYC).", "VASP, BEEF-vdW single point with band energies (14 atoms, 6×6×6 k-mesh, bands at 29 k-points): 2.3 min on 16 vCPUs (AMD EPYC).", "Together these used 12 vCPU-hours."]}}